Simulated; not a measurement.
{"formula": "SrCaTi2O6", "space_group": "Pmc2_1", "property": "point defect", "of": {"defect": "O vacancy", "site": ["O", "2b", 0.5, 0.3168, 0.4894]}, "method": {"name": "r²SCAN supercell at one k-point, searched from several starting structures in PBEsol, corrected for its size, and set against HSE06's band edges", "program": "VASP 6.6.1, with our DFT code for the band edges and the permittivity, and pydefect 0.10.1 for the correction", "known_error": "Seven anion vacancies' levels were 0.6 eV from measured ones on average; formation energies were 0.5 eV off for Schottky and Frenkel pairs, nearly all in halides, and a like calculation of neutral oxygen vacancies was 0.8 eV off."}, "notes": ["In such a compound of Ti, HSE06's gap may be too wide as well as too narrow, and the levels' depths err with it. The edges' error also passes into the formation energies of charged states, and of those with a shallow or localised carrier.", "The remaining notes are on the crystal's structure and ground state.", "The gap in r²SCAN is typically 20 to 30% too narrow, by our tests."], "caution": "Some of these results are doubtful; see the notes after them.", "values": {"host_band_gap_eV": 3.88, "stable_charges": [2, 1, 0], "further_charges_may_be_stable": true, "transition_levels": [{"charges": "+2/+1", "above_valence_band_eV": 3.87, "below_conduction_band_eV": 0.0, "kind": "shallow donor"}, {"charges": "+1/0", "above_valence_band_eV": 3.88, "below_conduction_band_eV": 0.0, "kind": "shallow donor"}], "formation_energy_with_fermi_level_at_valence_band_top_eV": {"+2": -6.75, "+1": -2.88, "0": 1.0}, "formation_energy_with_fermi_level_in_mid_gap_eV": -2.87, "growth_for_these_energies": {"favours_the_defect": "most", "chemical_potentials_from_elements_at_0_K_eV": {"O": -5.16}, "in_equilibrium_with": ["the phases into which the crystal would decompose, in its place", "solid CaTiO₃ from the Materials Project", "solid TiO from the Materials Project", "solid Ca₂TiO₄ (structure by analogy)"]}, "opposite_growth": {"chemical_potentials_from_elements_at_0_K_eV": {"O": -1.1}, "in_equilibrium_with": ["the phases into which the crystal would decompose, in its place", "O₂ gas at 1000 K and 1 bar"], "adds_to_formation_energy_eV": 4.06}}, "structure": {"cell": {"a": 7.712, "b": 5.474, "c": 5.499}, "sites": [["Sr", "2a", 0, 0.2512, 0], ["Ca", "2b", 0.5, 0.2449, 0.0496], ["Ti", "4c", 0.255, 0.2541, 0.5239], ["O", "2a", 0, 0.2049, 0.5101], ["O", "2b", 0.5, 0.3168, 0.4894], ["O", "4c", 0.2286, 0.4738, 0.2286], ["O", "4c", 0.287, 0.0289, 0.783]], "relaxed_in": "r²SCAN", "starting_structure": "a calculated one from the Alexandria database"}, "ground_state": {"method": "r²SCAN", "program": "our DFT code", "energy_above_hull_meV_per_atom": 13, "magnetic_order": "none"}, "notes_on_the_results": {"notes": ["Charges from +2 to 0 were calculated, in a supercell of 80 atoms whose images lie 10.9 Å apart. There, at one mean-value k-point, away from Γ, VASP relaxed eight defect structures with PBEsol, and then, with r²SCAN, the best at each charge that the defect held. A relaxation stops, often at its first step in the second functional, once it is predicted to gain under 4 meV more in the first or 8 meV in the second, and that gain is counted. One that runs out of steps may have up to 50 meV left. The size correction (after Kumagai and Oba) uses a static permittivity of 70 to over 200 by axis. Of three sites it is on the one that is lowest at a charge of +2, by 0.08 and 0.43 eV in PBEsol. Its other charges were started only there, and on another site its levels may differ. Of the four sites that O has, only three were calculated.", "Aligned by the mean electrostatic potential, HSE06's valence-band top lies 0.70 eV below r²SCAN's, and its conduction-band bottom 0.43 eV above r²SCAN's, whose gap is 2.74 eV with the supercell's settings. Unless it is said below, a deep level stays put while those edges move, so its depth changes by that edge's shift.", "The level (+2/+1) is shallow: no deeper state of its electron was found by a search that began in PBEsol, and a hydrogen-like model with a calculated band mass of 0.88 free-electron masses binds it by under 0.01 eV. The level (+1/0) is shallow: no deeper state of its electron was found by a search that began in PBEsol, and a hydrogen-like model with a calculated band mass of 0.88 free-electron masses binds it by under 0.01 eV.", "At a charge of +2, its 2 nearest Ti (at first 1.93 Å away) move about 0.15 Å outwards.", "These energies put the crystal 13 meV per atom above its competing phases of other formulas, which is within the functional's error, so it is taken as level with them, which narrows the chemical potentials' range or fixes them.", "No run was made at a negative charge, since the search stops where PBEsol shows no level of the defect's own for more electrons, so such a state isn't ruled out.", "O₂ is taken as no richer than at 1000 K and 1 bar, and all else is at 0 K. With the Fermi level less than 3.37 eV above the valence-band top its energy is below zero, so it would form until it had pushed the Fermi level back."]}, "run_times": {"this_property": ["Our DFT code, r²SCAN single point (20 atoms, 36 k-points): 14 s on 4 vCPUs (Intel Xeon).", "Our DFT code, HSE06 single point with band energies (20 atoms, 54 k-points, bands at 1 k-point): 71 s on 16 vCPUs (Intel Xeon).", "Our DFT code, r²SCAN single point with band energies (20 atoms, 96 k-points, bands at 4 k-points): 16 s on 4 vCPUs (Intel Xeon).", "Our DFT code, r²SCAN DFPT Γ-point phonons, permittivity and Born charges with their ground state (20 atoms, 72 k-points, further k-points of its own for the field's response): 68 s on 16 vCPUs (AMD EPYC).", "Our DFT code, r²SCAN DFPT Γ-point phonons with their ground state (20 atoms, 240 k-points): 2.2 min on 16 vCPUs (AMD EPYC).", "pydefect, finite-size charge corrections, 9 runs: 2 to 3 s each on 4 vCPUs, summing to 24 s.", "Its runs, timed or not, include those on the perfect crystal, and any on an element, but not those behind its hull of competing phases."]}}